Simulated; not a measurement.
{"formula": "Ba3B2S6", "space_group": "C2/c", "property": "electronic permittivity and Born charges", "method": {"name": "HSE06 perturbation theory, with the ions held, on the structure from r²SCAN+rVV10", "program": "dft", "known_error": "In our tests of HSE06 on 19 crystals without moments, the electronic permittivity was typically 2% from the measured one, and at worst 35% too low."}, "notes": ["The indices and the reflectance, at normal incidence, hold well below the gap and above the vibrations, and the polarisability is by Clausius and Mossotti's relation. A single permittivity is a mean over directions, and the single index and the reflectance follow from the mean electronic permittivity. The principal indices are listed lowest first, and the birefringence is their spread.", "Tensors have x along a and y in the plane of a and b, and a Born tensor is that of the atom at its site's listed position, with a row for each direction of the field. An element's sites are numbered in the structure's order.", "The structure's stability wasn't tested in HSE06.", "The remaining notes are on the crystal's structure and ground state.", "The gap in r²SCAN+rVV10 is typically 20 to 30% too narrow, by our tests."], "caution": "Some of these results are doubtful; see the notes after them.", "values": {"electronic_permittivity": 4.08, "refractive_index": 2.02, "principal_refractive_indices": [1.923, 2.062, 2.069], "birefringence": 0.147, "reflectance_below_the_gap": 0.114, "electronic_polarisability_Å3_per_formula_unit": 34.9, "electronic_permittivity_tensor": [[3.92, 0, -0.27], [0, 4.28, 0], [-0.27, 0, 4.03]], "born_charges_e": [{"site": "Ba1", "mean": 2.65, "tensor": [[2.75, 0, 0.45], [0, 2.93, 0], [0.24, 0, 2.28]]}, {"site": "Ba2", "mean": 2.58, "tensor": [[2.71, 0.32, 0.12], [0.19, 2.23, -0.01], [0.21, -0.16, 2.81]]}, {"site": "B", "mean": 1.41, "tensor": [[0.75, -0.26, -1.24], [-0.28, 2.25, 0.3], [-1.23, 0.26, 1.21]]}, {"site": "S1", "mean": -1.75, "tensor": [[-1.6, 0.04, 0.26], [0.05, -1.93, 0.02], [0.22, 0.02, -1.72]]}, {"site": "S2", "mean": -1.81, "tensor": [[-1.4, -0.05, 0.09], [-0.01, -2.59, -0.01], [0.1, 0.06, -1.45]]}, {"site": "S3", "mean": -1.75, "tensor": [[-1.83, 0.1, 0.54], [0.11, -1.43, -0.08], [0.57, -0.05, -1.99]]}]}, "structure": {"cell": {"a": 10.738, "b": 6.823, "c": 16.043, "beta": 100.79}, "sites": [["Ba", "4e", 0, 0.0179, 0.25], ["Ba", "8f", 0.1631, 0.4867, 0.5872], ["B", "8f", 0.1382, 0.3989, 0.8652], ["S", "8f", 0.0774, 0.2087, 0.9286], ["S", "8f", 0.1117, 0.3451, 0.3909], ["S", "8f", 0.2192, 0.316, 0.7818]], "relaxed_in": "r²SCAN+rVV10", "starting_structure": "a guess, made by putting other elements into another crystal's structure, and relaxing or resizing it with learned potentials"}, "ground_state": {"method": "r²SCAN+rVV10", "program": "dft", "energy_above_hull_meV_per_atom": 11, "magnetic_order": "none"}, "notes_on_the_results": {"notes": ["Those differ slightly, which adds to the error of any difference between the runs, and can by itself fail a check.", "The field's k-mesh was a little too coarse. So HSE06's response is corrected by two thirds of the change that r²SCAN shows from that mesh to a converged one, since HSE06's electronic permittivity changed by about that share in our tests. Uncorrected, the mean electronic permittivity is 4.04."]}, "run_times": {"this_property": ["HSE06 single point (22 atoms, 9 k-points): 8 s on 16 vCPUs (AMD EPYC).", "HSE06 DFPT permittivity and Born charges with their ground state (22 atoms, 9 k-points): 7.0 min on 32 vCPUs (Intel Xeon).", "r²SCAN DFPT permittivity and Born charges with their ground state (22 atoms, 9 k-points): 68 s on 16 vCPUs (Intel Xeon).", "r²SCAN DFPT permittivity and Born charges with their ground state (22 atoms, 30 k-points, further k-points of its own for the field's response): 29 s on 16 vCPUs (AMD EPYC).", "Together these used 4.2 vCPU-hours."]}}